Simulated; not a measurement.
{"formula": "Mg3FeAl8Si10O36", "space_group": "C2", "property": "effective masses", "method": {"name": "r²SCAN+U without spin–orbit coupling or phonons, as the bare bands' conductivity masses, averaged over each edge's carriers at 300 K", "program": "The DFT code and BoltzTraP2 26.3.1"}, "notes": ["A carrier's mass is the harmonic mean over directions.", "The distance to the next band is the least at one k-point, among the states within 0.1 eV of the edge.", "A density-of-states mass is that of one band with both spins which would hold as many carriers.", "The moments are held in their order, which a real crystal may have lost at 300 K. Another order, even of nearly the same energy, can halve or double a heavy mass.", "Values are capped at 50 mₑ. A heavier mass is only rough, and the interpolation's noise can make it far too light.", "These masses can depend strongly on the U, and with the same U two codes differed by a quarter in one of our tests. Real carriers in such a crystal may hop as small polarons, which are left out.", "Coordinates of k are in the reciprocal axes of the conventional cell.", "The remaining notes are on the crystal's structure and ground state.", "In our tests on oxides, the gap in r²SCAN with a U missed measured ones by 0.5 eV on average, and was about as often too wide as too narrow.", "r²SCAN+U can choose the wrong magnetic order, or give one to a crystal that really has none."], "caution": "Some of these results are doubtful; see the notes after them.", "values": {"electron_mass_mₑ": "over 50", "electron_masses_by_direction_mₑ": {"at 20° from a": "over 50", "at 20° from the normal to the ab plane": "over 50", "along b": "over 50"}, "electron_density_of_states_mass_mₑ": 7.8, "effective_density_of_conduction_states_at_300_K_per_cm3": 5.4e+20, "conduction_bottom_at": "Γ", "distance_to_the_next_conduction_band_of_its_spin_eV": 0.14, "distance_to_the_conduction_bottom_of_the_other_spin_eV": 0.28, "hole_mass_mₑ": "over 50", "hole_masses_by_direction_mₑ": {"along c": "over 50", "along a": "over 50", "along b": "over 50"}, "hole_density_of_states_mass_mₑ": 13, "effective_density_of_valence_states_at_300_K_per_cm3": 1.2e+21, "valence_top_at": "zone-boundary point k = (0.5, 0.5, 0.5)", "distance_to_the_next_valence_band_of_its_spin_eV": 1.78, "distance_to_the_valence_top_of_the_other_spin_eV": 1.37}, "structure": {"cell": {"a": 9.755, "b": 17.137, "c": 9.352, "beta": 89.9}, "sites": [["Mg", "2a", 0, 0.0002, 0], ["Mg", "2a", 0, 0.3251, 0], ["Mg", "2b", 0, 0.3253, 0.5], ["Fe", "2b", 0, -0.0002, 0.5], ["Al", "4c", 0.1917, 0.2133, 0.7506], ["Al", "4c", 0.1923, 0.1122, 0.2495], ["Al", "4c", 0.247, 0.412, 0.5005], ["Al", "4c", 0.2508, 0.4122, 1.0003], ["Si", "2a", 0, 0.1627, 0], ["Si", "2b", 0, 0.1645, 0.5], ["Si", "4c", 0.0789, 0.4699, 0.7518], ["Si", "4c", 0.0779, 0.8543, 0.2496], ["Si", "4c", 0.236, 0.5274, 0.2486], ["Si", "4c", 0.2378, 0.7979, 0.7497], ["O", "4c", 0.0773, 0.4998, 0.2438], ["O", "4c", 0.0803, 0.8278, 0.7485], ["O", "4c", 0.0831, 0.1004, 0.0993], ["O", "4c", 0.083, 0.2263, 0.6002], ["O", "4c", 0.0838, 0.2252, 0.9016], ["O", "4c", 0.0864, 0.1026, 0.4031], ["O", "4c", 0.1006, 0.415, 0.61], ["O", "4c", 0.1039, 0.4147, 0.8922], ["O", "4c", 0.1023, 0.9097, 0.1091], ["O", "4c", 0.1055, 0.9073, 0.3928], ["O", "4c", 0.1876, 0.539, 0.7502], ["O", "4c", 0.1835, 0.7838, 0.2473], ["O", "4c", 0.1895, 0.3362, 0.1089], ["O", "4c", 0.188, 0.3354, 0.392], ["O", "4c", 0.1889, 0.9888, 0.8917], ["O", "4c", 0.1972, 0.9887, 0.6077], ["O", "4c", 0.2514, 0.6189, 0.2497], ["O", "4c", 0.2478, 0.706, 0.7515]], "relaxed_in": "r²SCAN+U (U = 2.5 eV on Fe)", "starting_structure": "a calculated one from the Materials Project"}, "ground_state": {"method": "r²SCAN+U", "program": "dft", "energy_above_hull_meV_per_atom": 3, "magnetic_order": "ferromagnetic", "kind_of_order_is_decided_in_this_method": false}, "notes_on_the_results": {"notes": ["Electrons, whose edge lies at Γ: 120 mₑ at 20° from a, 220 at 20° from the normal to the ab plane and 310 along b, with a harmonic mean of 190. Their density-of-states mass, that of one band with both spins which would hold as many carriers as all their valleys do, is 7.77 mₑ. At the edge's own wavevector, the next band of its spin lies 0.17 eV higher. Among the states within 0.1 eV of the edge, that vertical distance falls to about 0.14 eV. The other spin's edge lies about 0.28 eV higher.", "The valence band comes within 0.02 eV of its top at Γ too.", "Holes, whose edge lies at the zone-boundary point k = (0.5, 0.5, 0.5): 2300 mₑ along c, 9700 along a and 27000 along b, with a harmonic mean of 5100. Their band comes within 0.02 eV of that edge at Γ, where the gap counts as direct. Their density-of-states mass, that of one band with both spins which would hold as many carriers as all their valleys do, is 13.0 mₑ. At the edge's own wavevector, the next band of its spin lies 2.01 eV lower. Among the states within 0.1 eV of the edge, that vertical distance falls to about 1.78 eV. The other spin's edge lies about 1.37 eV lower.", "The remaining notes are on the crystal's structure and ground state.", "The magnetic order is undecided, since the lowest states are too close to rank with confidence. The spins lie 9.4 Å or more apart and hardly couple, so they would be paramagnetic at all but the lowest temperatures."], "on_the_method": {"known_error": "We have no test on magnets or on bands as narrow as its electrons' and holes', whose masses depend strongly on the functional and the U, and whose real carriers often hop as small polarons."}}, "run_times": {"this_property": ["r²SCAN+U single point with band energies, 8 runs (58 atoms, 4×4×4 k-mesh, spin-polarised): from 59 s (bands at 1 k-point) to 6.5 min (bands at 160 k-points) on 16 vCPUs, summing to 32 min.", "BoltzTraP2, band interpolation and Boltzmann transport (58 atoms, 5 bands, 69 irreducible k-points): 2 s on 4 vCPUs (AMD EPYC).", "Together these used 8.5 vCPU-hours."]}}